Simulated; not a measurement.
{"formula": "Zr5CN4", "space_group": "R-3m", "property": "surface energy and work function", "of": {"face": "(0 0 0 1)", "terminations": ["Zr, with C at 1.32 Å beneath it as cut", "N, with Zr at 1.30 Å, N at 2.59 Å and Zr at 3.92 Å beneath it as cut"]}, "method": {"name": "r²SCAN on a slab", "program": "dft", "known_error": "In our r²SCAN tests, work functions were 0.2 eV too low on average and up to 0.7 (37 faces of 16 crystals), and five elements' mean surface energies within 21% of measurement; compounds' are untested."}, "notes": ["The surface stress is rough: in our test on one face of a metal, it went from 0.8 to 1.9 N/m with the mesh and the thickness.", "The cut breaks 32.5 Zr–N (2.35 Å) and 32.5 Zr–Zr (3.29 Å) bonds per nm², for the two new faces together.", "The slab's two sides differ, so its energy and stress are their means, and any pair of numbers is in the order of the terminations.", "The slab is bare and stoichiometric. A learned potential (PET-OMat) chose its cut and starting positions, from which r²SCAN relaxed it, with its middle held. A reconstruction may have been missed, and no other thickness was tried.", "The remaining notes are on the crystal's structure and ground state.", "Another structure of this formula, one from Alexandria in space group I4/m, lies 13 meV per atom below the crystal."], "values": {"mean_surface_energy_J_per_m2": 2.73, "work_function_eV": [4.43, 6.01], "mean_tensile_surface_stress_averaged_over_directions_N_per_m": -2.2, "outer_atoms_move_out_from_slab_middle_A": [{"Zr": -0.05}, {"N": -0.31}]}, "structure": {"cell": {"a": 3.266, "c": 39.857}, "sites": [["Zr", "3a", 0, 0, 0], ["Zr", "6c", 0, 0, 0.1998], ["Zr", "6c", 0, 0, 0.3992], ["C", "3b", 0, 0, 0.5], ["N", "6c", 0, 0, 0.0984], ["N", "6c", 0, 0, 0.2999]], "relaxed_in": "r²SCAN", "starting_structure": "a calculated one, made by putting other elements into a structure from the Materials Project or the Crystallography Open Database and relaxing it with the learned potential PET-OMat", "slab": {"atoms": 10, "thickness_A": 13.3, "surface_cell": {"a": 3.27, "b": 3.27, "gamma": 120.0}}}, "ground_state": {"method": "r²SCAN", "program": "dft", "energy_above_hull_meV_per_atom": 16, "magnetic_order": "none"}, "notes_on_the_results": {"notes": ["Another cut of this face gives 2.9 J/m²."]}, "run_times": {"this_property": ["The learned potential PET-OMat, first guess at the structure, which DFT may not use (10 atoms): 8 s on 4 vCPUs (AMD EPYC).", "The learned potential PET-OMat, screening and relaxations of candidate slabs, 3 runs (at most 112 atoms): from 23 s (1 face) to 3.0 min (14 faces) on 16 vCPUs, summing to 4.2 min.", "r²SCAN relaxation in a fixed cell (50 atoms, 36 k-points, cell with vacuum, 6 steps): 4 s on one H100 GPU.", "r²SCAN single point (50 atoms, 68 k-points, cell with vacuum): 68 s on 16 vCPUs (Intel Xeon).", "r²SCAN single point (10 atoms, 1,972 k-points): 4 s on one H100 GPU.", "r²SCAN relaxation in a fixed cell, 4 runs (cell with vacuum): from 11 s (10 atoms, 144 k-points, 5 steps) to 2.4 min (80 atoms, 24 k-points, 7 steps) on 16 vCPUs (AMD EPYC), summing to 4.1 min.", "r²SCAN single point (10 atoms, 289 k-points, cell with vacuum): 17 s on 4 vCPUs (AMD EPYC).", "r²SCAN single point, 7 runs: from 13 s (20 atoms, 170 k-points, cell with vacuum) to 2.0 min (80 atoms, 51 k-points, cell with vacuum) on 16 vCPUs (AMD EPYC), summing to 6.4 min.", "Together these used 4.3 vCPU-hours and 9 s of an H100.", "These runs were for 5 cuts of its faces together."]}}